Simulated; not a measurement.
{"formula": "Nd2Zr2O7", "space_group": "Fd-3m", "property": "sound speeds, the Debye temperature, and rough estimates of the thermal conductivity", "method": {"name": "Christoffel's equation for sound, starting from the crystal as relaxed in PBE", "program": "dft", "run_in": "PBE", "by_quantity": ["Debye temperature, longitudinal speed of sound, transverse speed of sound: PBE, from the elastic constants"], "in_general": "The elastic constants, from strained cells in the ground state's own method, give the speeds and the Debye temperature. Cahill's model gives the conductivity of a glass, and Slack's formula a rough one for the crystal, with no scattering calculated and the anharmonicity guessed from Poisson's ratio. In our test on 51 measured crystals, with r²SCAN's elastic constants, Slack's was typically off by a factor of 2.6, either way. The ground state's own program gives the stresses. Our own scripts fit the elastic constants to them, and apply the published formulas.", "caveats": ["Our PAW files hold the 4f electrons of Nd in the core, as those of a trivalent ion, so its 4f moments and levels are left out unless a method treats that shell by name."]}, "values": {"longitudinal_sound_speed_of_a_polycrystal_in_km/s": 6.68, "shear_sound_speed_of_a_polycrystal_in_km/s": 3.74, "Debye_mean_of_the_sound_speeds_in_km/s": 4.17, "highest_sound_speed_in_any_direction_in_km/s": 6.68, "lowest_sound_speed_in_any_direction_in_km/s": 3.74, "acoustic_impedance_of_a_polycrystal_in_MRayl": 41.5, "Debye_temperature_from_the_elastic_constants_in_K": 512, "least_lattice_thermal_conductivity_at_300_K_by_Cahill's_model_in_W/(m_K)": 1.12, "lattice_thermal_conductivity_at_300_K_by_Slack's_formula_in_W/(m_K)": 9.0}, "structure": {"origin_choice": 2, "cell": {"a": 10.764}, "sites": [["Nd", "16c", 0, 0, 0], ["Zr", "16d", 0.5, 0.5, 0.5], ["O", "8a", 0.125, 0.125, 0.125], ["O", "48f", 0.4159, 0.125, 0.125]], "relaxed_in": "PBE", "starting_structure": "a measured one from the Crystallography Open Database"}, "notes_on_the_results": {"notes": ["Sound, from the elastic constants by the DFT code's PBE: in a polycrystal 6.68 km/s lengthwise and 3.74 in shear, from a bulk modulus of 161 GPa, a shear modulus of 87.0 GPa and a density of 6.21 g/cm³. Its acoustic impedance is 41.5 MRayl.", "The three waves' speeds in km/s are 6.68, 3.74 and 3.74 along a. Over all directions they range from 3.74 to 6.68.", "Debye temperature: 512 K, from a mean speed of 4.17 km/s, which is over the single crystal's directions and weights the slowest waves most.", "Cahill's model gives 1.12 W/(m K) at 300 K for the conductivity that its lattice would have as a glass, which is roughly the least that it could have.", "Slack's formula gives 9 W/(m K) at 300 K, for 22 atoms in the primitive cell and a Grüneisen parameter of 1.61, which is only guessed from Poisson's ratio, 0.27. No scattering of phonons was calculated."]}, "run_times": {"this_calculation": ["PBE relaxation in a fixed cell for the elastic constants, 2 runs (22 atoms, 4×4×4 k-mesh): 20 s (4 steps) and 66 s (5 steps) on 16 vCPUs."]}}